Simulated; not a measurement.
{"material": "amorphous SiO₂/largely crystalline HfO₂ with an oxide layer of 50% Be and 50% Cs", "family": "dipole layers between amorphous silica and largely crystalline hafnia", "design": {"dopant": "Cs", "codopant": "Be", "share": 50}, "added_cations_1e14_per_cm2": {"Be": 3.63, "Cs": 3.63}, "method": "Learned potentials made this structure. NEP89 quenched the two films, and PET-MAD relaxed them, and then, with every mass set to 25 u, melted the middle of the stack at 5000 K, held it at 3200 K for 4.5 ps, cooled it to 1400 K in 9 ps and then to 100 K, and relaxed it. r²SCAN at 500 eV (PAW, Γ point, dipole correction) then relaxed it for up to 12 steps, towards 0.12 eV/Å. Atoms tagged 0 stayed where the potentials put them, and those tagged 2 moved as one body. The undoped stacks' and crystalline oxides' values were calculated beforehand in the DFT code, with the same PAW files. A threshold shift is the vacuum step of a blank, which is the same stack with a layer of HfO₂, less this stack's.", "check_against_measurements": "This method missed its check: for six elements, differences between mean shifts were 0.32 V off, where 0.25 was allowed and predicting no change gives 0.44. That supports a large change's direction, and not its size. The other quantities are unchecked. No measured shift was compared for Be. No measured shift was compared for Cs.", "limits": "There is no silicon channel, gate metal or fixed charge, and the layer was put at the interface by hand. The potentials have no explicit long-range electrostatics. PET-MAD's energies favour large dipoles more than r²SCAN's do, so it probably exaggerates differences between layers. The slab's free faces can set its gap. The melt's height is fixed by an assumed volume for each oxide, which the added thickness mostly repeats.", "note": "This is one small glass. Its step scatters from glass to glass by 0.6 to 1.2 V, depending on the layer, so only the mean of many is a prediction. A state's shares are as the DFT code divides it among the atoms, and another division would give other shares.", "zero_of_the_shifts": "The blank only adds HfO₂ to HfO₂, which should shift nothing, yet its vacuum step lies 0.26 ± 0.05 V from that of the stack with no layer, for an unknown cause. So the zero of these shifts is unsure by about that much, and those from the blank were mostly more negative than the measured ones.", "threshold_shift_of_all_cells_V": {"mean": -1.373, "standard_error": 0.101, "cells": 124, "mean_from_the_stack_with_no_layer": -1.105}, "r2SCAN": {"vacuum_step_hafnia_less_silica_eV": -0.63, "slab_gap_eV": 3.867, "highest_filled_state_shares": {"O": 0.92, "Si": 0.04, "Hf": 0.0, "Be": 0.0, "Cs": 0.03}, "lowest_empty_state_shares": {"O": 0.39, "Si": 0.0, "Hf": 0.61, "Be": 0.0, "Cs": 0.0}, "threshold_shift_V": -0.736, "largest_force_left_eV_per_angstrom": 0.106, "dopants": {"Be": {"effective_coordination_number": 3.01, "oxygen_bond_angstrom": 1.566, "share_of_its_oxygens_on_Si": 0.46, "share_of_its_oxygens_on_Hf": 0.62}, "Cs": {"effective_coordination_number": 7.09, "oxygen_bond_angstrom": 3.184, "share_of_its_oxygens_on_Si": 0.74, "share_of_its_oxygens_on_Hf": 0.52}}, "Si_O_Si_bridges": 41, "oxygens_on_one_Si": 14, "O_O_bonds": 0}, "structure_from_the_learned_potentials": {"cell_angstrom": [10.5, 10.5, 29.0], "elements": "O O O O O Si Si O Si Si Si Si O O O O O O Si O O O Si O Si Si O Si Si O O O O O O Si O O O O Si O O O O Si Si Si O O O Si Si Si O O O O O O O Si O O O Si O O Si Si O O Hf O O O Hf Hf O O O O Hf O O Hf O O Hf O Hf O O O Hf O O O O O Hf Hf O O O O O O O Hf O O O O O O O Hf Hf Hf Hf O O O O O Hf O O Hf Hf O O Hf Hf O O Hf Hf O Hf Hf O O Be O Be O Be Cs Cs Cs O O O Be O Cs", "tags": "00011101110100101100001110110011101000110001010010101100001001111000111112211211212111211122221112222112222221121112112221112222221211211211122111111111111111", "positions_angstrom": [[0.65, 7.372, 8.632], [7.923, 1.244, 8.861], [8.606, 9.774, 5.848], [3.058, 4.209, 11.179], [1.974, 1.37, 11.215], [8.095, 6.657, 9.907], [7.054, 9.508, 6.29], [7.194, 6.543, 11.208], [8.032, 2.834, 9.21], [5.873, 6.834, 12.037], [3.577, 5.791, 7.222], [2.096, 9.94, 16.429], [9.646, 9.429, 8.155], [1.666, 3.479, 5.296], [8.996, 7.981, 10.16], [0.365, 2.667, 7.394], [0.894, 4.646, 10.261], [3.009, 9.47, 10.624], [6.63, 6.561, 7.026], [2.725, 1.775, 6.917], [2.504, 6.864, 6.623], [7.392, 6.573, 8.47], [4.257, 4.088, 12.363], [3.607, 3.735, 13.739], [8.895, 4.416, 13.933], [6.426, 0.661, 8.598], [5.705, 0.772, 10.05], [9.889, 4.392, 10.854], [10.016, 9.482, 6.587], [9.395, 3.806, 5.523], [9.246, 2.971, 10.31], [9.066, 5.409, 9.935], [2.471, 6.811, 10.929], [0.58, 0.2, 6.404], [5.072, 2.758, 11.847], [1.262, 1.297, 7.407], [8.175, 3.65, 7.836], [7.003, 2.709, 5.596], [6.564, 3.251, 9.817], [5.105, 5.432, 12.291], [0.353, 3.848, 6.247], [1.536, 0.612, 8.835], [5.041, 6.431, 7.314], [3.842, 2.508, 9.577], [3.737, 4.37, 6.477], [10.262, 4.933, 16.638], [5.783, 1.675, 5.906], [3.136, 2.977, 5.912], [9.797, 4.611, 12.445], [4.432, 2.27, 5.179], [3.396, 8.24, 13.013], [7.929, 3.869, 6.249], [3.423, 8.094, 11.414], [1.795, 0.031, 10.32], [6.676, 9.743, 7.863], [6.801, 7.912, 6.121], [5.627, 1.62, 7.54], [6.175, 0.134, 5.464], [8.06, 5.765, 14.229], [0.434, 5.36, 6.864], [0.163, 8.031, 6.17], [10.262, 8.569, 9.364], [0.496, 9.506, 10.489], [10.116, 4.35, 15.121], [6.132, 7.541, 13.47], [0.928, 6.899, 7.076], [2.892, 5.455, 8.654], [7.207, 5.324, 6.139], [5.268, 2.359, 10.268], [2.341, 5.37, 10.187], [4.956, 7.732, 11.021], [8.141, 3.042, 13.849], [10.171, 2.69, 18.568], [1.468, 0.103, 21.808], [10.212, 8.208, 23.819], [3.261, 6.445, 20.245], [6.534, 7.659, 17.965], [3.215, 1.52, 22.292], [3.835, 3.629, 16.307], [10.209, 1.249, 20.197], [6.717, 0.15, 23.763], [1.338, 1.648, 18.346], [10.213, 6.768, 22.295], [2.509, 0.97, 16.143], [3.212, 8.915, 15.761], [8.4, 5.373, 19.524], [4.964, 7.883, 22.005], [5.175, 9.06, 18.57], [1.535, 0.095, 19.719], [4.715, 1.453, 18.09], [4.965, 9.356, 23.393], [8.476, 5.354, 21.809], [3.214, 0.15, 23.765], [8.461, 7.88, 22.007], [3.122, 2.457, 17.615], [3.168, 1.326, 20.205], [8.327, 6.752, 18.021], [6.711, 8.209, 23.821], [4.964, 2.634, 22.001], [6.716, 5.399, 23.764], [4.965, 4.105, 23.392], [1.514, 5.247, 19.604], [6.699, 6.666, 20.087], [10.217, 5.399, 23.768], [3.215, 5.401, 23.766], [3.215, 8.21, 23.819], [8.476, 0.103, 21.809], [1.467, 5.353, 21.809], [10.217, 0.148, 23.766], [9.485, 8.281, 16.765], [8.728, 1.431, 18.123], [8.465, 2.631, 22.006], [2.349, 9.647, 18.025], [3.175, 9.253, 20.252], [1.491, 7.082, 18.633], [1.464, 7.881, 22.008], [10.236, 4.12, 19.949], [3.362, 7.953, 18.806], [3.213, 6.77, 22.294], [6.712, 6.77, 22.295], [1.465, 9.355, 23.394], [1.002, 4.26, 17.566], [6.73, 4.216, 19.338], [3.227, 4.085, 19.192], [4.969, 0.107, 21.808], [10.216, 2.958, 23.816], [8.465, 9.354, 23.394], [6.713, 2.96, 23.818], [1.467, 2.631, 22.005], [1.467, 4.104, 23.394], [8.546, 0.056, 19.498], [3.217, 2.959, 23.818], [7.97, 9.245, 18.023], [5.004, 5.133, 19.686], [6.714, 1.521, 22.293], [10.158, 6.617, 20.18], [10.39, 9.249, 19.348], [8.468, 4.105, 23.393], [4.841, 0.234, 19.659], [4.799, 6.487, 18.204], [4.418, 7.632, 14.813], [10.216, 1.518, 22.292], [4.966, 5.356, 21.807], [6.736, 0.807, 20.11], [0.304, 7.772, 19.421], [8.504, 8.226, 15.154], [3.613, 4.482, 15.096], [6.122, 7.456, 15.993], [2.742, 2.57, 10.604], [6.763, 2.818, 16.414], [8.851, 0.664, 12.639], [0.634, 7.151, 13.68], [3.539, 6.01, 15.041], [0.556, 9.447, 16.15], [10.423, 6.525, 16.511], [7.42, 7.141, 14.678], [9.058, 4.306, 17.614], [4.036, 0.774, 13.754]]}, "structure_after_r2SCAN": {"cell_angstrom": [10.5, 10.5, 29.0], "elements": "O O O O O Si Si O Si Si Si Si O O O O O O Si O O O Si O Si Si O Si Si O O O O O O Si O O O O Si O O O O Si Si Si O O O Si Si Si O O O O O O O Si O O O Si O O Si Si O O Hf O O O Hf Hf O O O O Hf O O Hf O O Hf O Hf O O O Hf O O O O O Hf Hf O O O O O O O Hf O O O O O O O Hf Hf Hf Hf O O O O O Hf O O Hf Hf O O Hf Hf O O Hf Hf O Hf Hf O O Be O Be O Be Cs Cs Cs O O O Be O Cs", "tags": "00011101110100101100001110110011101000110001010010101100001001111000111112211211212111211122221112222112222221121112112221112222221211211211122111111111111111", "positions_angstrom": [[0.65, 7.372, 8.632], [7.923, 1.244, 8.861], [8.606, 9.774, 5.848], [2.993, 4.178, 11.172], [1.978, 1.338, 11.226], [8.065, 6.679, 9.915], [7.054, 9.508, 6.29], [7.14, 6.651, 11.202], [8.008, 2.825, 9.208], [5.749, 6.8, 11.95], [3.577, 5.791, 7.222], [1.643, 9.894, 16.166], [9.646, 9.429, 8.155], [1.666, 3.479, 5.296], [9.016, 7.956, 10.163], [0.365, 2.667, 7.394], [0.831, 4.633, 10.243], [2.99, 9.442, 10.462], [6.63, 6.561, 7.026], [2.725, 1.775, 6.917], [2.504, 6.864, 6.623], [7.392, 6.573, 8.47], [4.232, 4.02, 12.316], [3.643, 3.644, 13.713], [8.56, 4.429, 13.757], [6.426, 0.661, 8.598], [5.658, 0.75, 10.013], [9.823, 4.377, 10.819], [10.016, 9.482, 6.587], [9.395, 3.806, 5.523], [9.235, 2.954, 10.277], [8.981, 5.394, 9.933], [2.342, 6.791, 10.892], [0.58, 0.2, 6.404], [4.986, 2.67, 11.798], [1.262, 1.297, 7.407], [8.175, 3.65, 7.836], [7.003, 2.709, 5.596], [6.529, 3.233, 9.797], [5.108, 5.334, 12.158], [0.353, 3.848, 6.247], [1.536, 0.612, 8.835], [5.041, 6.431, 7.314], [3.806, 2.51, 9.53], [3.737, 4.37, 6.477], [9.77, 4.934, 16.442], [5.783, 1.675, 5.906], [3.136, 2.977, 5.912], [9.64, 4.603, 12.401], [4.432, 2.27, 5.179], [3.191, 8.321, 12.879], [7.929, 3.869, 6.249], [3.306, 8.081, 11.301], [1.779, 0.021, 10.305], [6.676, 9.743, 7.863], [6.801, 7.912, 6.121], [5.627, 1.62, 7.54], [6.175, 0.134, 5.464], [7.775, 5.799, 14.077], [0.434, 5.36, 6.864], [0.163, 8.031, 6.17], [10.26, 8.57, 9.365], [0.483, 9.505, 10.495], [9.737, 4.23, 14.975], [5.829, 7.525, 13.386], [0.928, 6.899, 7.076], [2.892, 5.455, 8.654], [7.207, 5.324, 6.139], [5.23, 2.331, 10.222], [2.285, 5.341, 10.17], [4.812, 7.636, 10.916], [7.767, 3.086, 13.614], [9.598, 2.664, 18.324], [0.88, 0.048, 21.53], [9.624, 8.154, 23.54], [2.689, 6.402, 19.964], [6.022, 7.616, 17.811], [2.627, 1.465, 22.013], [3.198, 3.687, 16.2], [9.633, 1.206, 19.908], [6.129, 0.095, 23.484], [0.732, 1.599, 18.01], [9.625, 6.714, 22.016], [2.026, 0.917, 15.806], [2.783, 8.814, 15.629], [7.854, 5.328, 19.284], [4.376, 7.828, 21.726], [4.634, 9.013, 18.349], [0.95, 0.056, 19.436], [4.189, 1.397, 17.793], [4.377, 9.301, 23.114], [7.888, 5.3, 21.53], [2.626, 0.096, 23.486], [7.873, 7.826, 21.728], [2.566, 2.397, 17.422], [2.572, 1.296, 19.886], [7.856, 6.766, 17.834], [6.123, 8.154, 23.542], [4.376, 2.579, 21.722], [6.128, 5.344, 23.485], [4.377, 4.051, 23.113], [0.951, 5.219, 19.35], [6.131, 6.635, 19.816], [9.629, 5.345, 23.49], [2.627, 5.346, 23.488], [2.627, 8.156, 23.54], [7.888, 0.048, 21.53], [0.879, 5.298, 21.53], [9.629, 0.094, 23.488], [9.015, 8.271, 16.621], [8.136, 1.443, 17.838], [7.877, 2.577, 21.728], [1.851, 9.678, 17.776], [2.582, 9.206, 19.992], [0.928, 7.073, 18.372], [0.876, 7.826, 21.729], [9.648, 4.066, 19.728], [2.809, 7.922, 18.534], [2.625, 6.716, 22.015], [6.124, 6.715, 22.016], [0.877, 9.301, 23.115], [0.471, 4.285, 17.413], [6.165, 4.2, 19.067], [2.665, 4.016, 18.996], [4.381, 0.052, 21.529], [9.628, 2.904, 23.537], [7.877, 9.3, 23.115], [6.125, 2.905, 23.539], [0.879, 2.577, 21.726], [0.879, 4.05, 23.115], [7.937, 0.069, 19.217], [2.629, 2.904, 23.539], [7.391, 9.231, 17.812], [4.414, 5.084, 19.416], [6.126, 1.467, 22.014], [9.612, 6.574, 19.916], [9.825, 9.197, 19.002], [7.88, 4.05, 23.114], [4.264, 0.195, 19.379], [4.239, 6.451, 17.951], [4.027, 7.574, 14.657], [9.628, 1.463, 22.013], [4.378, 5.301, 21.528], [6.147, 0.801, 19.842], [-0.248, 7.734, 19.166], [8.036, 8.281, 15.028], [3.212, 4.467, 14.932], [5.7, 7.336, 15.841], [2.74, 2.537, 10.598], [6.193, 3.057, 16.137], [9.931, 1.2, 13.614], [0.207, 7.309, 13.432], [3.085, 5.971, 14.727], [0.108, 9.407, 15.866], [9.91, 6.511, 16.245], [7.031, 7.145, 14.544], [8.528, 4.319, 17.372], [4.273, 0.683, 13.858]]}, "run_times": ["melt and quench of 2 cells with the learned potential PET-MAD, 64 runs (158 atoms): 2,095 to 4,221 s each on 4 vCPUs (AMD EPYC, Intel Xeon).", "r²SCAN relaxation, 125 runs (158 atoms): 93 to 1,151 s each on 16 vCPUs (AMD EPYC, Intel Xeon).", "HSE06 single point, 4 runs (158 atoms): 336 to 896 s each on 16 vCPUs (AMD EPYC, Intel Xeon)."]}